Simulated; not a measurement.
{"formula": "PbTe", "space_group": "Fm-3m", "property": "point defect", "of": {"defect": "La on Pb's site"}, "method": {"name": "HSE06 supercell at one k-point, with the atoms held where r²SCAN+rVV10 left them after a search in PBEsol, and corrected for its size", "program": "VASP 6.6.1, with our DFT code for the band gap and the permittivities, and pydefect 0.10.1 for the correction", "known_error": "Twenty donors' levels were 0.13 eV from measured ones on average, but the eight deeper than 0.1 eV were 0.3 off and the worst 1.2."}, "notes": ["Charges from +1 to −1 were calculated, in a supercell of 54 atoms whose images lie 13.8 Å apart. There, at one mean-value k-point, away from Γ, VASP relaxed seven defect structures with PBEsol, and then, with r²SCAN+rVV10, the best at each charge that the defect held. A relaxation stops, often at its first step in the second functional, once it is predicted to gain under 4 meV more in the first or 8 meV in the second, and that gain is counted. One that runs out of steps may have up to 50 meV left. The size correction (after Kumagai and Oba) uses a static permittivity of over 200.", "Only the nearest neighbours are listed, so longer bonds may be left out.", "A shallow level's depth isn't the hybrid's own, since the model takes its mass and permittivity from the study in r²SCAN.", "The remaining notes are on the crystal's structure and ground state.", "The ground state's two gaps alone don't show whether spin–orbit coupling has inverted the bands.", "Without spin–orbit coupling, the gap in r²SCAN+rVV10 of a compound of Pb, Bi or Po can be far wider than the real one, as it is in PbTe and Bi₂Te₃.", "With spin–orbit coupling a gap in r²SCAN+rVV10 is usually too narrow, unless the bands are inverted, so it needn't be nearer the real one than the gap without."], "caution": "Some of these results are doubtful; see the notes after them.", "structure": {"cell": {"a": 6.49}, "sites": [["Pb", "4a", 0, 0, 0], ["Te", "4b", 0.5, 0.5, 0.5]], "relaxed_in": "r²SCAN+rVV10", "starting_structure": "a calculated one from the Materials Project"}, "values": {"host_band_gap_eV": 1.15, "stable_charges": [1, 0], "transition_levels": [{"charges": "+1/0", "above_valence_band_eV": 1.15, "below_conduction_band_eV": 0.0, "kind": "shallow donor"}]}, "ground_state": {"method": "r²SCAN+rVV10", "program": "our DFT code", "energy_above_hull_meV_per_atom": 0, "magnetic_order": "none"}, "repeats": [{"of": "the study of a defect in HSE06", "report": ["Our DFT code repeated one HSE06 run for each charge that counts, on the structure that was picked from VASP's runs, with its own PAW files. Counting from the valence-band top, it has (+1/0) shallow, under 0.01 eV from the conduction-band bottom by a hydrogen-like model (shallow, under 0.01 eV from the conduction-band bottom by a hydrogen-like model). VASP's values are in brackets. Any hydrogen-like estimate comes from our DFT code's own mass. The gap, the step from the supercell's k-point to the true valence-band top and the permittivity weren't repeated. Our DFT code's orbitals weren't examined, so VASP's runs decide which states count. A shallow level is a hydrogen-like estimate, and the search for a deeper state wasn't repeated.", "VASP finds no acceptor level, and the states that our DFT code repeated give none.", "The repeat doesn't remove any doubt that the notes give."], "run_times": {"this_calculation": ["Our DFT code, HSE06 single point, 2 runs (54 atoms, 1 k-point): 1.8 min and 2.1 min (charged cell) on 16 vCPUs (AMD EPYC).", "pydefect, finite-size charge corrections: 2 s on 4 vCPUs (AMD EPYC).", "Our DFT code, r²SCAN+rVV10 single point with band energies (2 atoms, 7×7×7 k-mesh, bands at 26 k-points): 4 s on 4 vCPUs (AMD EPYC).", "Together these used 62 vCPU-minutes."]}}], "notes_on_the_results": {"notes": ["VASP then ran HSE06 on two of the defect's structures and on the perfect cell, with the atoms held. Those are the states that were stable in r²SCAN or might become so, and the hybrid hasn't tested any other charge. The valence-band top is the perfect cell's highest level, moved by r²SCAN's step from its k-point to the true top, and the gap of 1.1 eV is HSE06's by our DFT code. These values leave out spin–orbit coupling, which narrows the ground state's gap by 0.93 eV.", "As the Fermi level rises through the gap, the defect's charge goes from +1 to 0. (+1/0) is shallow: no deeper state of its electron was found, and a hydrogen-like model with a calculated band mass of 0.18 free-electron masses binds it by under 0.01 eV. No negative state was found to be stable in the gap.", "Counting from the valence-band top, the study from r²SCAN+rVV10's energies, in the same gap, has (+1/0) shallow, under 0.01 eV from the conduction-band bottom by a hydrogen-like model.", "At a charge of +1, it has 6 Te at 3.22 Å, where Pb had 6 Te at 3.25 Å.", "In HSE06 some of the charge is in a band at a charge of 0, so that state is left out.", "Where La has a partly filled d or f shell, its levels are less sure, since its structures and spins are r²SCAN's, and a hybrid too can misplace such a shell. At a charge of −1 the extra electrons spread widely from each of the search's usual starting structures that settled in PBEsol, whose conduction band lies too low. So three distorted starting structures were relaxed again at a k-point where that band lies 0.48 eV higher. None gave a settled structure with those electrons localised in the gap. A DX centre isn't ruled out.", "These further numbers aren't settled. A state at a charge of 0 isn't counted, since some of the charge is in a band. If it is counted, then by HSE06's own states, at +1 and 0, (+1/0) lies 0.19 eV inside the conduction band. The energy of so spread an electron depends on the cell. At its one k-point, the perfect crystal's lowest empty level lies 0.28 eV above the conduction-band bottom, and the electron gains up to 0.07 eV by exchange with itself.", "The remaining notes are on the crystal's structure and ground state.", "The crystal's relaxation began in space group Pnma with 8 atoms in the primitive cell, and ended within 0.03 Å of the higher symmetry of space group Fm-3m."]}, "run_times": {"this_property": ["Our DFT code, r²SCAN single point, 2 runs (2 atoms): 5 s (5×5×5 k-mesh) and 5 s (8×8×8 k-mesh) on 4 vCPUs (AMD EPYC).", "Our DFT code, r²SCAN single point with band energies, 3 runs (2 atoms): from 5 s (7×7×7 k-mesh, bands at 4 k-points) to 6 s (5×5×5 k-mesh, bands at 13 k-points) on 4 vCPUs (AMD EPYC), summing to 17 s.", "Our DFT code, HSE06 single point with band energies (2 atoms, 6×6×6 k-mesh, bands at 1 k-point): 8 s on 16 vCPUs (AMD EPYC).", "Our DFT code, r²SCAN DFPT Γ-point phonons, permittivity and Born charges with their ground state (2 atoms, 7×7×7 k-mesh, 11×11×11 k-mesh for the density and further k-points of its own for the field's response): 56 s on 4 vCPUs (AMD EPYC).", "Our DFT code, r²SCAN DFPT Γ-point phonons with their ground state (2 atoms, 11×11×11 k-mesh): 16 s on 4 vCPUs (AMD EPYC).", "pydefect, finite-size charge corrections, 7 runs: 1 to 3 s each on 4 vCPUs (AMD EPYC), summing to 16 s.", "Its runs, timed or not, include those on the perfect crystal, and the semilocal search for the defect's structures."]}}